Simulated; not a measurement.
{"formula": "Na2TiO2S", "space_group": "C2/c", "property": "Bader charges", "method": {"name": "r²SCAN, with Bader's analysis of the density", "program": "our DFT code", "known_error": "In our tests on over 100 crystals, our DFT code's and VASP's mean charges of an element differed by 0.01 e in the median, and by about 0.3 e at most, in perchlorates, where our DFT code's match a calculation with all the electrons."}, "notes": ["A Bader charge is not an oxidation state: in a salt it's usually smaller, and in an alloy it also counts how the atoms share the space.", "Our own script averages the atoms' charges, and gives any maximum of the density on a bond between two like atoms of a non-metal or metalloid to those atoms.", "The remaining notes are on the crystal's structure and ground state.", "In a wide-gap oxide of Ti, V, Nb, Ta, Mo or W, the gap in r²SCAN is typically 0 to 15% below the measured edge of absorption, by our tests."], "structure": {"cell": {"a": 5.745, "b": 13.24, "c": 5.394, "beta": 92.52}, "sites": [["Na", "4e", 0, 0.0674, 0.25], ["Na", "4e", 0, 0.7526, 0.25], ["Ti", "4e", 0, 0.4563, 0.25], ["O", "8f", 0.2135, 0.4915, 0.9953], ["S", "4e", 0, 0.282, 0.25]], "relaxed_in": "r²SCAN", "starting_structure": "a calculated one, made by putting other elements into a structure from the Materials Project or the Crystallography Open Database and relaxing it with the learned potential PET-OMat"}, "values": {"mean_charges_e": {"Na": 0.87, "Ti": 2.17, "O": -1.28, "S": -1.36}, "mean_basin_volumes_Å3": {"Na": 9.8, "Ti": 8.2, "O": 18.1, "S": 38.6}}, "ground_state": {"method": "r²SCAN", "program": "our DFT code", "energy_above_hull_meV_per_atom": 25, "magnetic_order": "none"}, "run_times": {"this_property": ["Our DFT code, r²SCAN single point with Bader charges (12 atoms, 200 k-points): 19 s on 4 vCPUs (Intel Xeon)."]}}